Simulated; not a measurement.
{"formula": "BiAu5S4", "space_group": "P-1", "property": "point defect", "of": {"defect": "S vacancy", "site_is_one_of": [["S", "2i", 0.1388, 0.2259, 0.7845], ["S", "2i", 0.4557, 0.7966, 0.7627]]}, "method": {"name": "r²SCAN supercell at one k-point, searched from several starting structures in PBEsol, corrected for its size, and set against HSE06's band edges", "program": "VASP 6.6.1, with our DFT code for the band edges and the permittivity, and pydefect 0.10.1 for the correction", "known_error": "Seven anion vacancies' levels were 0.6 eV from measured ones on average; formation energies were 0.5 eV off for Schottky and Frenkel pairs, nearly all in halides, and a like calculation of neutral oxygen vacancies was 0.8 eV off."}, "notes": ["The remaining notes are on the crystal's structure and ground state.", "Without spin–orbit coupling, the gap in r²SCAN of a compound of Pb, Bi or Po can be far wider than the real one, as it is in PbTe and Bi₂Te₃.", "With spin–orbit coupling a gap in r²SCAN is usually too narrow, so it needn't be nearer the real one than the gap without."], "caution": "Some of these results are doubtful; see the notes after them.", "values": {"stable_charges": null, "transition_levels": null, "formation_energy_with_fermi_level_at_valence_band_top_eV": null, "formation_energy_with_fermi_level_in_mid_gap_eV": null}, "structure": {"cell": {"a": 4.277, "b": 7.689, "c": 7.667, "alpha": 109.27, "beta": 96.96, "gamma": 90.89}, "sites": [["Bi", "1a", 0, 0, 0], ["Au", "1c", 0, 0.5, 0], ["Au", "2i", 0.2082, 0.7959, 0.478], ["Au", "2i", 0.4187, 0.4876, 0.7404], ["S", "2i", 0.1388, 0.2259, 0.7845], ["S", "2i", 0.4557, 0.7966, 0.7627]], "relaxed_in": "r²SCAN", "starting_structure": "a calculated one from the Alexandria database"}, "ground_state": {"method": "r²SCAN", "program": "our DFT code", "energy_above_hull_meV_per_atom": 98, "magnetic_order": "none"}, "notes_on_the_results": {"notes": ["Charges from +2 to −2 were calculated, in a supercell of 50 atoms whose images lie 10.3 Å apart. There, at one mean-value k-point, away from Γ, VASP relaxed eleven defect structures with PBEsol, and then, with r²SCAN, the best at each charge that the defect held. A relaxation stops, often at its first step in the second functional, once it is predicted to gain under 4 meV more in the first or 8 meV in the second, and that gain is counted. One that runs out of steps may have up to 50 meV left. The size correction (after Kumagai and Oba) uses a static permittivity taken as 16 to 64 by axis. In our DFT code's perturbation theory with r²SCAN a polar vibration is too near zero in frequency to fix the permittivity, and that vibration is taken as real and very soft. That functional gives this crystal a direct gap of only 0.48 eV, so the permittivity is a rough one, from a coarse k-mesh that avoids the points of high symmetry.", "The band edges are HSE06's, by our DFT code, 0.6 eV apart. Aligned by the mean electrostatic potential, HSE06's valence-band top lies 0.31 eV below r²SCAN's, and its conduction-band bottom 0.13 eV above r²SCAN's, whose gap is 0.20 eV with the supercell's settings. Spin–orbit coupling is left out, and may narrow that gap by up to about 1 eV. Unless it is said below, a deep level stays put while those edges move, so its depth changes by that edge's shift.", "The defect's levels aren't settled, since at a charge of −1 and −2 the whole cell rearranged. Started from the same rearrangement, the perfect supercell gains nothing that matters in PBEsol, so the rearrangement is the defect's own, and reaches too far for this cell.", "The study goes on without counting those runs of the defect, so none of the numbers below is settled. That leaves no calculated state at a charge of −1 and −2, though one there may be stable. It may lie far lower, so any formation energy below may be far too high, and any charge beyond those that were calculated is a guess. The states that are counted give no level in the gap.", "At a charge of 0, its 3 nearest Au (at first 2.31 to 2.46 Å away) move by up to 0.1 Å outwards and 0.9 Å inwards.", "Formation energy, not settled: 0.82 eV with the Fermi level in mid-gap (0.82 eV at the valence-band top and 0.82 eV at the conduction-band bottom), under the conditions of growth that favour the defect most, with a chemical potential, counted from the element at 0 K, of −0.34 eV for S, in equilibrium with elemental Au and solid Au₂S from the Materials Project. Under the conditions that favour it least, it costs 0.17 eV more. These energies put the crystal 98 meV per atom above its competing phases of other formulas, so it is taken as level with them, which narrows the chemical potentials' range or fixes them.", "At a charge of −1 and −2 at least one starting structure didn't settle, or rearranged the whole cell, and is left out. It didn't settle on every site, so a lower one may have been missed.", "These further numbers aren't settled. States at a charge of −1 and −2 aren't counted, since the whole cell rearranged. If they are counted, then by r²SCAN's own states, at 0, −1 and −2, (0/−1) lies 0.07 eV above the valence-band top, and (−1/−2) lies 0.11 eV above the valence-band top. The formation energy in mid-gap is then 0.36 eV, under the conditions of growth that favour the defect most.", "The remaining notes are on the crystal's structure and ground state.", "Spin–orbit coupling takes the ground state's density of states at the Fermi level from 0.00 to 0.03 per eV per atom."]}, "run_times": {"this_property": ["Our DFT code, r²SCAN single point (10 atoms, 48 k-points): 9 s on 4 vCPUs (AMD EPYC).", "Our DFT code, HSE06 single point with band energies, 3 runs (10 atoms, 72 k-points): from 3.5 min (bands at 3 k-points) to 7.4 min (bands at 15 k-points) on 16 vCPUs (AMD EPYC), summing to 16 min.", "Our DFT code, r²SCAN single point with band energies (10 atoms, 84 k-points, bands at 4 k-points): 14 s on 4 vCPUs (AMD EPYC).", "Our DFT code, r²SCAN DFPT permittivity and Born charges with their ground state (10 atoms, 45 k-points): 88 s on 16 vCPUs (AMD EPYC).", "Our DFT code, r²SCAN DFPT Γ-point phonons with their ground state (10 atoms, 45 k-points): 37 s on 16 vCPUs (AMD EPYC).", "pydefect, finite-size charge corrections, 11 runs: 2 to 3 s each on 4 vCPUs (AMD EPYC), summing to 24 s.", "Its runs, timed or not, include those on the perfect crystal, and any on an element, but not those behind its hull of competing phases."]}}